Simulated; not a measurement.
{"formula": "Ni14IrCu", "space_group": "Amm2", "property": "band gap", "method": {"name": "HSE06, without phonons or spin–orbit coupling", "program": "dft", "known_error": "In our tests HSE06 closed several narrow gaps, of up to 0.3 eV, and an optical one of 0.75 eV. A zero can also be false where the real crystal has a lower symmetry."}, "notes": ["The remaining notes are on the crystal's structure and ground state.", "r²SCAN can give a metal moments that are too large, or that the real one lacks, and can choose the wrong order."], "structure": {"cell": {"a": 8.13, "b": 4.977, "c": 8.619}, "sites": [["Ni", "2a", 0, 0, 0], ["Ni", "2a", 0, 0, 0.4997], ["Ni", "4c", 0.2471, 0, 0.166], ["Ni", "4c", 0.2473, 0, 0.6652], ["Ni", "4d", 0, 0.2492, 0.7491], ["Ni", "4e", 0.5, 0.2481, 0.5823], ["Ni", "8f", 0.2457, 0.2487, 0.417], ["Ir", "2b", 0.5, 0, 0.8328], ["Cu", "2b", 0.5, 0, 0.3326]], "relaxed_in": "r²SCAN", "starting_structure": "a calculated one from the Alexandria database"}, "values": {"band_gap_eV": 0.0}, "ground_state": {"method": "r²SCAN", "program": "dft", "energy_above_hull_meV_per_atom": 36, "band_gap_eV": 0.0, "band_gap_with_spin_orbit_eV": 0.0, "magnetic_order": "ferromagnetic"}, "notes_on_the_results": {"notes": ["Neither spin has a gap at the Fermi level in HSE06."]}, "run_times": {"this_property": ["HSE06 single point with band energies (16 atoms, 108 k-points, bands at 11 k-points, spin-polarised): 7.8 min on 16 vCPUs (Intel Xeon).", "HSE06 single point (16 atoms, 108 k-points, spin-polarised): 6.3 min on 16 vCPUs (Intel Xeon).", "Together these used 3.8 vCPU-hours."]}}